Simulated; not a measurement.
{"formula": "K2MgH4", "space_group": "I4/mmm", "property": "quasiparticle band gap", "method": {"name": "G₀W₀ from r²SCAN, without phonons or spin–orbit coupling", "program": "dft", "known_error": "In our tests on 44 semiconductors without heavy atoms, none an oxide, G₀W₀ from r²SCAN missed the measured band gap by 0.15 eV on average, and was more often too wide."}, "notes": ["Excitons absorb light below this gap: by some tens of meV in a covalent semiconductor, by up to several tenths of an eV in an oxide, and by 1 to 4 eV where molecular ions or separate groups, such as NO₂⁻ or VO₄³⁻, hold them.", "The DFT code gives the quasiparticle levels, and our own scripts extrapolate them in plane waves and k-points and interpolate them onto a denser mesh of k-points.", "Coordinates of k are in the reciprocal axes of the conventional cell."], "values": {"band_gap_eV": 6.07, "gap_type": "indirect", "valence_top_at": "Γ", "conduction_bottom_at": "near k = (0.29, 0.29, 0)", "least_direct_gap_eV": 6.52, "least_direct_gap_at": "near k = (0.5, 0, 0)", "numerical_error_eV": 0.07, "quasiparticle_weight_at_valence_top": 0.79, "quasiparticle_weight_at_conduction_bottom": 0.84, "gap_between_the_same_states_in_r²SCAN_eV": 4.03, "gap_between_the_same_states_with_bare_exchange_eV": 11.0}, "structure": {"cell": {"a": 4.009, "c": 13.529}, "sites": [["K", "4e", 0, 0, 0.3558], ["Mg", "2a", 0, 0, 0], ["H", "4c", 0, 0.5, 0], ["H", "4e", 0, 0, 0.1479]], "relaxed_in": "r²SCAN", "starting_structure": "a measured one, of the deuterated compound, from the Crystallography Open Database"}, "ground_state": {"method": "r²SCAN", "program": "dft", "energy_above_hull_meV_per_atom": 0, "band_gap_eV": 4.03, "magnetic_order": "none"}, "notes_on_the_results": {"notes": ["On 72 k-points, with the screening and the empty bands cut off at 100 eV, G₀W₀'s gap is an unconverged 5.96 eV. Extrapolating the mesh, from 32 and 72 points, changes that by +0.01 eV. Extrapolating the basis, by runs with harder PAW files and cutoffs of up to 400 eV on a coarser mesh, and by a remainder that is fitted to higher cutoffs in small cells, changes it by +0.10 eV. An edge lies between the mesh's points, where the correction is interpolated. The numerical error is about ±0.07 eV, mostly from the basis."]}, "run_times": {"this_property": ["G₀W₀@r²SCAN quasiparticle energies with their ground state, 5 runs (7 atoms): from 5 s (2×2×2 k-mesh, 263 bands, 100 eV screening cutoff) to 26 s (2×2×2 k-mesh, 1,051 bands, 260 eV screening cutoff) on 4 vCPUs (Intel Xeon), summing to 66 s.", "G₀W₀@r²SCAN quasiparticle energies with their ground state (7 atoms, 2×2×2 k-mesh, 1,991 bands, 400 eV screening cutoff): 32 s on 16 vCPUs (Intel Xeon).", "r²SCAN single point with band energies (7 atoms, 100 k-points, bands at 10 k-points): 5 s on 4 vCPUs (Intel Xeon).", "Together these used 13 vCPU-minutes."]}}